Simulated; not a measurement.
{"step": "CO* → C* + O*", "covered_by": "C*, 10 in the cell, or 8.9 a nm²", "face": "Mo(110)", "about": "Part of a network of reactions for the thermal atomic layer deposition of Mo on itself. The slab was cut from the crystal at rev-vdW-DF2's lattice (a = 3.149 Å), and is 6.7 Å thick, with its lowest 50% of atoms held. In rev-vdW-DF2's tests of this slab with Cl, CO and an adatom, a finer k-mesh than the energies' moved an energy of adsorption by up to 0.03 eV (1.5%), a wider cell (where the site was the same) by 0.02 eV (0.8%), and more held layers by 0.02 eV (0.9%), where the percentages are of those energies' mean size. ", "method": "Plane-wave PAW DFT in our DFT code. rev-vdW-DF2 made the structures and vibrations, from starts that learned potentials proposed, and r²SCAN+rVV10, optB88-vdW and RPBE are single points on those structures. optB88-vdW is close kin to rev-vdW-DF2, so their agreement shows little. RPBE has no dispersion, so it binds large fragments too weakly, to the slab and to each other. A star marks what is adsorbed. Energies are electronic, with no zero-point energy unless they say so. PET-MAD ran with D3 dispersion. The slab is Mo64, with its lowest 32 atoms held, in a cell of 1.12 nm² by 22.5 Å, with a dipole correction. Its k-mesh is 2×2 shifted for structures and 3×3 for energies, which are extrapolated from a Gaussian smearing of 0.2 eV. Each energy had a search for lower electronic states. rev-vdW-DF2's also tested for a magnet, and the other methods have spin only where it found one. In a bond or a structure the slab's atoms are marked (s) and the layer's (l), and z is from the slab's highest atom under the layer alone. Atoms count as bonded within 1.22 times the sum of their covalent radii plus 0.1 Å, and hollows of different stacking aren't told apart. Wavenumbers are with the slab held still, so by the reduced mass the stretch of a bond to one of its atoms is too low, by up to about half where that atom is much the lighter. The layer is held still too, so the stretch of a heavy atom's bond to one of its light atoms can be several times too low. The layer's copies are spectators, and whatever the equation names is added to them. Every structure has that same count, which stay whole on the slab but are arranged anew, and its energy is taken against the layer alone, as its own search arranged it, which needn't be the lowest way. What is added can squeeze the spectators into the rest of a small cell, which can cost more than on a wide face at this coverage. Only a metal atom that is added, bare or in a complex, may bond to spectators, and not if one of its ligands is their like. Any other bond to one counts as another species, and so as another step. Whether such a layer would form, or last at a process's temperature, isn't tested here. Each reactant and product is at its lowest found, in a cell of its own with the whole layer.", "the_layer_alone_in_rev-vdW-DF2": {"copies_by_their_bonds": {"C to 3 Mo": 3, "C to 5 Mo": 3, "C to 6 Mo": 2, "C to 4 Mo": 2}, "copies_under_a_slab_atom": 4, "it_rebuilds_the_face": "It moves atoms of the slab by up to about 1.5 Å."}, "search": "The learned potential PET-MAD began 18 scans and 40 guesses with the bonds half made, tried tops in 64 further arrangements of the spectators, and refined the lowest. DFT tried 3 of its lowest paths, and a lower one may exist. Moves between sites, of the spectators too, are taken to be faster than the step.", "known_errors": ["Against 15 barriers of small molecules on Ru, Rh, Ir and NiAl, derived from measurements (three are those of functionals that match molecular beams, one of them RPBE), the mean absolute error was 0.41 eV (46% of the mean size) in rev-vdW-DF2, 0.50 (55%) in r²SCAN+rVV10, 0.35 (39%) in optB88-vdW and 0.16 (18%) in RPBE. On average rev-vdW-DF2 put the 7 from the gas 0.56 eV (77%) too low, the 5 splittings on the surface 0.29 eV (31%) too low and the 3 recombinations 0.28 eV (22%) too high. In rev-vdW-DF2, 29 differences between them of over 0.2 eV (0.87 on average) were 58% off, and 86% had the right sign. So rev-vdW-DF2 missed our pass mark (0.2 eV and 25%, with differences under 50% off and 85% right in sign). RPBE met it. Trends between faces are barely tested. No measured case had a halogen, a precursor or a large ligand, or was on Mo or a silicide.", "That check is of clean faces. Among spectators only two values were checked, water's binding among O on Ru and CO's barrier to burning among O on Rh (with 0.44 of a layer, against the measured 0.5), and the mean absolute error was 0.18 eV (20% of the mean size) in rev-vdW-DF2, 0.33 (37%) in r²SCAN+rVV10, 0.18 (21%) in optB88-vdW and 0.27 (30%) in RPBE. These are too few for a pass.", "A lower arrangement may exist. A fragment that is no step's reactant has seldom had such a start.", "Of 161 random states and tops on covered faces, a search twice as long from another seed found one lower by over 0.1 eV for 29 (18%), by 1.12 eV at most, and only a higher one for 25. It found one for 1 of the 2 that had none.", "In 14 random cases with no spin in the narrower cells, VASP's r²SCAN+rVV10 gave the saddles' heights over their two ends within 0.008 eV of this program's on average (1.0% of their mean size), and 0.04 eV at worst."], "outcome": "The top is a saddle that was converged on DFT's forces, with a negative curvature along its mode. DFT relaxations from its two sides gave the structures before and after it. Those could stop at 0.05 eV/Å, so either may be a shelf and no true minimum.", "top_above_the_reactants_eV": {"covered": {"rev-vdW-DF2": 0.75, "r²SCAN+rVV10": 0.8, "optB88-vdW": 0.73, "RPBE": 0.75, "range": "0.07 eV, 9% of their mean size (0.07 eV without RPBE)"}, "clean": {"rev-vdW-DF2": 0.83, "r²SCAN+rVV10": 0.9, "optB88-vdW": 0.82, "RPBE": 1.03}}, "top_above_the_free_molecule_eV": {"covered": {"rev-vdW-DF2": -1.6, "r²SCAN+rVV10": -1.65, "optB88-vdW": -1.5, "RPBE": -0.91, "range": "0.74 eV, 52% of their mean size (0.15 eV without RPBE)", "signs": "agree"}, "clean": {"rev-vdW-DF2": -1.14, "r²SCAN+rVV10": -1.26, "optB88-vdW": -1.08, "RPBE": -0.42}}, "top_above_the_products_eV": {"covered": {"rev-vdW-DF2": 2.4, "r²SCAN+rVV10": 2.58, "optB88-vdW": 2.43, "RPBE": 2.21, "range": "0.37 eV, 15% of their mean size (0.18 eV without RPBE)"}, "clean": {"rev-vdW-DF2": 2.56, "r²SCAN+rVV10": 2.78, "optB88-vdW": 2.54, "RPBE": 2.42}}, "reaction_energy_eV": {"covered": {"rev-vdW-DF2": -1.65, "r²SCAN+rVV10": -1.78, "optB88-vdW": -1.7, "RPBE": -1.47, "range": "0.31 eV, 19% of their mean size (0.13 eV without RPBE)", "signs": "agree"}, "clean": {"rev-vdW-DF2": -1.73, "r²SCAN+rVV10": -1.88, "optB88-vdW": -1.71, "RPBE": -1.4}}, "rise_of_the_top_from_the_clean_face_eV": {"rev-vdW-DF2": -0.46, "r²SCAN+rVV10": -0.39, "optB88-vdW": -0.42, "RPBE": -0.48, "range": "0.09 eV, 21% of their mean size (0.07 eV without RPBE)", "signs": "agree"}, "rates": {"about": "By transition-state theory, at kT/h over the highest in free energy of the top and the two sides, with no tunnelling, diffusion or count of equivalent paths. Where two fragments meet, a constant is per site, and is to be multiplied by both coverages. The adsorbate's atoms vibrate harmonically on a rigid slab, with imaginary modes and those under 50 cm⁻¹ raised to that, which understates the entropy of what is loosely bound. They leave out the layer's own vibrations and the entropy of its arrangements.", "°C": [200, 300, 400], "forward": {"rev-vdW-DF2_zero_point_change_to_the_top_eV": -0.03, "rev-vdW-DF2_prefactor_over_the_top_at_300_°C_per_s": "5.5e+12", "log10_rate_constant_per_s": {"rev-vdW-DF2": [5.1, 6.5, 7.4], "r²SCAN+rVV10": [4.6, 6.0, 7.1], "optB88-vdW": [5.3, 6.6, 7.6], "RPBE": [5.1, 6.5, 7.4], "range": [0.7, 0.6, 0.5], "range_without_RPBE": [0.7, 0.6, 0.5]}}, "backward": {"rev-vdW-DF2_zero_point_change_to_the_top_eV": -0.03, "rev-vdW-DF2_prefactor_over_the_top_at_300_°C_per_s": "1.1e+13", "log10_rate_constant_per_s": {"rev-vdW-DF2": [-12.3, -7.8, -4.7], "r²SCAN+rVV10": [-14.2, -9.4, -6.0], "optB88-vdW": [-12.6, -8.1, -4.9], "RPBE": [-10.3, -6.2, -3.3], "range": [3.9, 3.2, 2.7], "range_without_RPBE": [1.9, 1.6, 1.3]}}, "from_the_gas": {"about": "Of an ideal gas that is trapped at every collision, and then either leaves or takes this step, on 15 sites a nm². It assumes a free way to where the path begins, which may be a ready hole in the layer, so the real chance may be orders of magnitude lower.", "collisions_per_site_and_s_at_10_Pa": [15000.0, 14000.0, 13000.0], "log10_chance_per_collision_if_the_way_in_is_free": {"rev-vdW-DF2": [0.0, 0.0, 0.0], "r²SCAN+rVV10": [0.0, 0.0, 0.0], "optB88-vdW": [0.0, 0.0, 0.0], "RPBE": [0.0, 0.0, 0.0], "range": [0.0, 0.0, 0.0], "range_without_RPBE": [0.0, 0.0, 0.0]}}}, "in_rev-vdW-DF2": {"apart": {"CO*": "C to 4 Mo; O to 1 Mo", "C*": "C to 4 Mo", "O*": "O to 3 Mo"}, "along_the_path": {"before": {"eV_against_the_top_on_the_structures_mesh": -0.6, "parting_C1–O2_Å": 1.33, "bonded": "C to 4 Mo; O to 1 Mo"}, "top": {"eV_against_the_top_on_the_structures_mesh": 0.0, "parting_C1–O2_Å": 1.82, "bonded": "C to 4 Mo; O to 1 Mo"}, "after": {"eV_against_the_top_on_the_structures_mesh": -0.93, "parting_C1–O2_Å": 2.84, "bonded": "C to 4 Mo; O to 1 Mo"}}, "at_the_top": {"bonds_to_the_slab_Å": {"C1–Mo(s)": [2.06, 2.07, 2.12, 2.27], "O2–Mo(s)": [1.8]}, "bader_charge_e": -1.64, "bader_charges_e": {"C1": -0.9, "O2": -0.74}, "work_function_eV": {"the_layer_alone": 5.08, "with_it": 5.39}, "wavenumbers_cm-1": "476i 185 386 448 570 729", "to_the_nearest_spectators_Å": ["C1–C(l) 3.07", "O2–C(l) 3.32", "C1–C(l) 3.55"], "structure_Å": "C1 0.00 0.00 0.11; O2 1.13 -0.62 1.40; Mo(s) -0.63 -1.35 -1.33; Mo(s) -1.87 0.92 -0.24; Mo(s) 1.95 -1.15 -0.12; Mo(s) 0.85 1.09 -1.42; C(l) 0.97 -2.55 -1.29; C(l) 3.57 -2.48 0.13; C(l) -3.55 0.02 0.16"}}, "doubts": ["The barrier to getting through the layer from the gas has no estimate here, and may be what limits this step."], "notes_on_the_results": {"doubts": ["CO*, with the layer, moves an atom of the slab by about 1.54 Å, so it doesn't simply lie on the face as that was cut.", "C*, with the layer, moves an atom of the slab by about 1.53 Å, so it doesn't simply lie on the face as that was cut.", "O*, with the layer, moves an atom of the slab by about 1.5 Å, so it doesn't simply lie on the face as that was cut.", "The top, with the layer, moves an atom of the slab by about 1.48 Å, so it doesn't simply lie on the face as that was cut."]}, "run_times": ["a search for a fragment's layers with the learned potential PET-MAD (82 atoms): 2,179 s on 16 vCPUs (AMD EPYC).", "anneals by molecular dynamics, and relaxations with a learned potential, and not DFT (74 atoms): 106 s on one shared H100.", "relaxations with a learned potential, and not DFT (74 atoms): 1 s on one shared H100.", "rev-vdW-DF2 relaxation of a slab in our DFT code, 5 runs (74 atoms): 49 to 120 s each on 16 vCPUs (AMD EPYC, Intel Xeon).", "rev-vdW-DF2 single point on a slab in our DFT code, with a search for lower electronic states, 3 runs (74 to 76 atoms): 37 to 441 s each on 16 vCPUs (AMD EPYC).", "a search for a fragment's poses with the learned potential PET-MAD (66 atoms): 71 s on 16 vCPUs (AMD EPYC).", "a search for a step's saddles with the learned potential PET-MAD, 2 runs (66 to 76 atoms): 467 to 1,246 s each on 16 vCPUs (AMD EPYC, Intel Xeon).", "a search for a fragment's poses among spectators with the learned potential PET-MAD (76 atoms): 264 s on 16 vCPUs (AMD EPYC).", "rev-vdW-DF2 search for a saddle and its ends in our DFT code, with the learned potential PET-MAD choosing the steps (76 atoms): 2,292 s on 16 vCPUs (Intel Xeon).", "r²SCAN+rVV10 single point on a slab in our DFT code, with a search for lower electronic states, 2 runs (74 to 76 atoms): 168 to 177 s each on 16 vCPUs (AMD EPYC).", "optB88-vdW single point on a slab in our DFT code, with a search for lower electronic states, 2 runs (74 to 76 atoms): 43 to 157 s each on 16 vCPUs (AMD EPYC, Intel Xeon).", "RPBE single point on a slab in our DFT code, with a search for lower electronic states, 2 runs (74 to 76 atoms): 40 to 50 s each on 16 vCPUs (AMD EPYC).", "rev-vdW-DF2 force constants of an adsorbate by finite differences in our DFT code (76 atoms): 489 s on 16 vCPUs (Intel Xeon)."]}